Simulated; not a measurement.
{"formula": "RhIr2Pt2", "space_group": "C2/m", "property": "optical response and colour of a metal", "method": {"name": "r²SCAN", "program": "dft", "known_error": "In our tests on 21 metals, its reflectance near 633 nm missed the measured one by 4 percentage points in the median, but by 19 to 28 in copper, TiN and AuAl₂, and in an earlier test by 38 in VN."}, "notes": ["The spectrum is that of independent particles, without local fields or spin–orbit coupling. The free electrons' damping isn't calculated, but taken as 0.1 eV. The transitions between bands are smeared by 0.1 eV, and their lifetimes, which would smooth peaks and dips, are left out.", "A reflectance is a flat surface's at normal incidence, and the colour is that of its mirror reflection in daylight. They and ε are means over polarisations. The film is free-standing and has that mean ε, and the sunlight is AM1.5G. The sphere is far smaller than the wavelength, and a value for a range is a mean over photon energy.", "The lowest plasmon is taken as the first energy at which ε₁ rises through zero with an ε₂ under 2, or under 5 if that zero is sharp."], "values": {"unscreened_plasma_energy_of_free_electrons_eV": 6.69, "least_unscreened_plasma_energy_over_polarisations_eV": 6.53, "polarisation_of_plasmon_and_onset": "none, as they are those of the mean ε", "lowest_plasmon_eV": null, "interband_onset_eV": null, "reflectance_percent": {"450 nm": 76, "550 nm": 77, "633 nm": 78, "650 nm": 78}, "permittivity_at_633_nm": {"ε1": -29, "ε2": 32}, "interband_ε2": {"0.5 eV": 294, "0.75 eV": 118, "1 eV": 68, "1.25 eV": 51, "1.5 eV": 41, "2 eV": 31, "3 eV": 15, "5 eV": 4.3}, "plasmonic_quality_−ε1/ε2_at_633_nm": 0.89, "colour_CIELAB": {"L*": 90, "a*": 0, "b*": 1, "C*": 1}, "sunlight_absorbed_by_an_opaque_piece_percent": 19, "daylight_through_a_10_nm_film_percent": 11, "width_of_hyperbolic_range_eV": 0.0, "absorption_of_a_small_sphere_in_water_um2_per_um3": {"400 to 700 nm": 7.4, "700 to 1350 nm": 1.6}, "mean_interband_ε2_from_800_to_2500_nm": 95}, "structure": {"cell": {"a": 8.655, "b": 3.869, "c": 6.124, "beta": 134.96}, "sites": [["Rh", "2a", 0, 0, 0], ["Ir", "4i", 0.1992, 0, 0.5943], ["Pt", "4i", 0.4014, 0, 0.2004]], "relaxed_in": "r²SCAN", "starting_structure": "a calculated one from the Alexandria database"}, "ground_state": {"method": "r²SCAN", "program": "dft", "energy_above_hull_meV_per_atom": 53, "magnetic_order": "none"}, "notes_on_the_results": {"notes": ["The free electrons' plasma energy is 6.69 eV (6.9 at 66° from a, 6.6 along b and 6.5 at 21° from c). The mean ε₁ first rises through zero at 7.36 eV, but with an ε₂ of 2.9 that is too damped to count as a plasmon. With such a loss a zero counts only if its width is under a fifth of its energy, and this one's width is 2.52 eV. The mean ε has no plasmon up to 24 eV.", "The mean ε₂ of the transitions between bands is already over 1 at 0.3 eV, the lowest energy that is looked at, so no onset is given.", "The absorption of a small sphere of it in water has no strong, clear peak between 0.5 and 5 eV, but rises to 90 μm² per μm³ by 5 eV. The sphere's plasmon needs ε₁ near −3.5 and a small ε₂."]}, "run_times": {"this_property": ["r²SCAN single point with independent-particle optics (5 atoms, 864 k-points, 432-point k-mesh for the optics, 94 bands, k·p interpolation between the k-points): 86 s on 4 vCPUs (AMD EPYC)."]}}